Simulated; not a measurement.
{"film": "amorphous InGaZnO₄ (cooled at 3 K/ps)", "defect": "one F in place of an O", "series": "F atoms in place of O in amorphous InGaZnO₄ (cooled at 3 K/ps), from site to site", "method": "Plane-wave PAW DFT in our DFT code, at the one k-point (¼, ¼, ¼) and at the film's own fixed lattice. r²SCAN found the structures, with the middle of a smooth cutoff at 330 eV in the searches and then at 540 eV. HSE06, DD-PBE0 and HISS are single points at those structures, at 510 eV. DD-PBE0 has 1/ε∞ = 0.275 of exact exchange, by the film's calculated ε∞, and HISS is a double range-separated hybrid. An even number of electrons was relaxed without spin, and then tested for a lower magnetic state in r²SCAN, but not in the hybrids. \"HSE06, relaxed\" is no single point, but has each structure converged again in HSE06. At each charge DFT relaxed starting structures about the site. Where a first round of those gave a form of the wanted sort, with an even number of electrons, a learned potential proposed more. The lowest form of that sort was taken, which needn't be the lowest in the cell. Where hops were searched, it then settled, step by step, into any lower minimum that it reaches with its charge kept, either over less than 0.2 eV or, if that minimum is no hop away, by a way no higher than its lowest hop. The film wasn't annealed about it. At +1 it's the ion F⁻ at the chosen O's site, or within 2.5 Å of it. At −1, r²SCAN searched for a form that traps two further electrons on metals, of which one lies within 4.2 Å of that site or of the ion. Where there is none, or the level (+1/−1) lies over the conduction edge, it's a shallow donor as far as this search shows, and any such trap is at most metastable. Its starts had the ion at or beside its site, so that form and level are for an ion that has had no time to diffuse away. Parting into a neutral vacancy and a distant ion is often lower, and is estimated apart, where both were calculated. That adds the vacancy's formation energy to that of the added ion that is its cell's lowest in r²SCAN, with no interaction or barrier. Charge 0 wasn't searched, since all three traps of one electron that we tested gave it to the band in a larger cell. A formation energy has the Fermi level at the same method's conduction edge, counts F from ½F₂ and O from ½O₂ at rest, and has Kumagai and Oba's correction for a charge's images. A level (q/q′) is the Fermi level at which those charges' lowest forms tie. Unless they say otherwise, levels are counted from the same method's conduction edge in the perfect cell, with its atoms at rest, so a positive one is in the band. The valence edge is that cell's highest filled level, and a level under it means that the holes would rather be in the band. Two charges' forms may lie at different places, and what is calculated from both then includes the energy of that move. The edges are from a 2×2×2 mesh through Γ. Electrons that spread over more than a quarter of the atoms are the band's, and give no value. Atoms' charges and spins, lengths and harmonic wavenumbers are r²SCAN's, the last with all but the defect's own atoms held. A free energy adds the ideal gases, those atoms' modes and an O₂'s spin states, less the chosen O's three modes for each O of the film that those atoms include or replace, and no other change in the film's vibrations or edges. To see whether the glass itself had relaxed, each of r²SCAN's forms was undone and relaxed, which can miss a gain. A form one hop away wasn't, and may include one. It's the end of a hop that was recorded, and others may end lower. In, Ga and Zn count as bonded to O, F or N within 2.65, 2.35 and 2.5 Å, and to Cl within 0.35 more. Two anions are bonded within 2.1 Å, or 2.3 with Cl. A metal's count of O leaves out an added O₂. Its bond to O is broken or made if it passes that length by 0.15 Å on both sides. Coordinates are in Å from the middle of the defect's anions, or from the O that has most of a lone hole, as are a form's distances to the chosen site and to other forms. The film's change leaves out any atom that is added or taken out, with its bonds.", "film's_making": "The film is modelled by 8 cubic, periodic and stoichiometric cells of 168 atoms, with no surface and no hydrogen of their own. A learned potential cooled each from a melt, at 3 K/ps from 1,900 to 700 K, at no pressure. r²SCAN relaxed the cells to zero pressure, though a cube keeps a shear stress of about 1 GPa, and aged them: it put a vacancy (neutral, and +2) or a proton at each O, or a hydride beside each metal atom, relaxed, undid that and relaxed again, and kept any form that was over 0.04 eV lower with no O–O or metal–metal bond. A wider search can still find lower ones. A sputtered or ALD film isn't made so, and its structure may differ.", "known_errors": "At 30 sites of ten such defects in three compositions, r²SCAN's search was repeated with up to twice the starts and other random shakes. Of their 55 forms, 51 kept their energy within 0.05 eV. The other four differed by 0.3 to 0.5 eV (20 to 35% of r²SCAN's mean gap), two each way, so a search can miss a lower form. The two that fell were among the five traps beside F or Cl, so the level (+1/−1) may well be too high, there by 0.15 eV. In cells four times as large, relaxed again in r²SCAN at the lower cutoff and with no new search, 55 formation energies moved by 0.13 eV, and 39 levels by 0.12 (root mean squares; both about 9% of that gap). Those of charged added O, of two holes and of two trapped electrons moved by up to 0.5. At the same structures, 16 r²SCAN levels differed in VASP by 0.04 eV, and 47 formation energies by 0.08 (root mean squares; 3 and 6% of that gap). From each method's conduction edge, 27 two-electron levels of added O, and of N, F or Cl in an O's place, lay on average 0.60 eV higher in r²SCAN than in the RPA with G₀W₀'s edge, and 0.42 higher in HSE06 (20 and 14% of G₀W₀'s gap). DD-PBE0's and HISS's differed from the RPA's by 2 and 4% of it (root mean squares).", "lab_check": "No energy or level of this defect in an amorphous film was compared with a measurement, so those and their trends with composition are unchecked. In crystals, the enthalpies of making ZnF₂ and GaF₃ from their metals' oxides and F₂, with O₂ given off, were compared with measured ones, at 298 K and with r²SCAN's harmonic modes. HSE06's were 2.5% off (0.05 eV for each F; a root mean square), within our bar of 0.2 eV, r²SCAN's and DD-PBE0's 3%, and HISS's 6%. In crystalline In₂O₃ and ZnO, r²SCAN's search found no form that traps further electrons. That agrees with measured films of In₂O₃ and (Mg,Zn)O, in which F is a shallow donor, though most of their F gives no carrier. HSE06's gap of amorphous InGaZnO₄ is 21% under measured ones, and DD-PBE0's and HISS's are 8 to 9% over.", "cell": {"atoms": "In24 Ga24 Zn24 O96", "side_Å": 12.9, "film's_density_g/cm³": 5.88}, "site": "cell 6, site 88 (In2Zn2), an O that was chosen at random, apart from its cell's others", "that_O_in_the_perfect_film": {"its_metals_(and_how_many_O_each_has)": "Zn at 2.02 Å (4 O), In at 2.07 Å (6 O), Zn at 2.10 Å (5 O), In at 2.12 Å (5 O)", "Bader_charge_e": -1.27, "electron's_potential_energy_over_the_mean_at_O_eV": 0.22, "atoms_within_3.5_Å_of_it_xyz": "O 0.00 0.00 0.00; Zn -1.44 -1.08 0.91; In 1.15 0.68 -1.59; Zn 1.50 -1.24 0.78; In -0.64 1.85 0.83; O 0.03 -1.74 2.06; O -1.38 0.47 2.27; O 2.79 0.30 -0.15; O 1.01 2.70 -0.49; O -0.77 0.96 -2.71; O 1.51 -2.46 -0.77; O -2.50 1.79 -0.12; O -1.70 -1.96 -1.85; Ga -2.36 1.47 -1.90"}, "cell's_gap_eV": {"r²SCAN": 1.44, "HSE06": 2.57, "DD-PBE0": 3.51, "HISS": 3.5, "HSE06, relaxed": 2.64}, "calculated_static_permittivity_in_the_correction": 12.8, "charges": [{"charge": "+1", "starting_structures": "22", "it_is": "a fluoride ion", "its_anions": [{"atom": "F", "its_metals_(and_how_many_O_each_has)": "In at 2.23 Å (5 O), Zn at 2.24 Å (3 O), In at 2.30 Å (4 O)", "Bader_charge_e": -0.8}], "from_the_chosen_site_Å": 0.49, "film's_change": {"furthest_move": "In by 1.02 Å", "move_over_0.5_Å": "1 In, 1 Zn and 1 O", "bonds_broken": "1 In–O and 1 Zn–O", "bonds_made": "1 In–O and 2 Zn–O"}, "atoms_within_3.5_Å_xyz": "F 0.00 0.00 0.00; In 1.32 0.40 -1.74; Zn -1.36 -1.62 0.76; In -1.29 1.47 1.21; Zn 1.84 -1.72 0.56; O 0.27 -2.10 1.68; O -1.53 -0.29 2.27; O -0.56 0.44 -2.72; O -2.59 1.10 -0.31; O 2.85 -0.15 -0.33; O 1.66 2.40 -0.79; Ga -2.19 1.01 -2.07; O -1.50 -2.34 -1.93; O 1.66 -2.79 -1.06; Zn 0.01 -0.64 3.37; O -0.05 2.92 1.90", "its_own_atoms'_wavenumbers_cm⁻¹": [337, 235, 173], "formation_energy_eV": {"r²SCAN": -1.36, "HSE06": -1.12, "DD-PBE0": -0.73, "HISS": -0.77, "HSE06, relaxed": -1.09}, "of_which_the_images'_correction_in_r²SCAN_eV": 0.1, "to_add_for_a_free_energy_eV": {"against": "1 bar of F₂ and 0.2 bar of O₂", "100 °C": -0.08}}, {"charge": "−1", "starting_structures": "43, of which 29 shared their charge with a band, or had no bond to hold it", "it_is": "a fluoride ion, with two electrons trapped near it", "its_anions": [{"atom": "F", "its_metals_(and_how_many_O_each_has)": "In at 2.17 Å (4 O), Zn at 2.19 Å (4 O), Zn at 2.21 Å (5 O)", "Bader_charge_e": -0.81}], "trapped_electrons": {"of_the_highest_filled_level": "In with 4 O has 28% (and gains 0.84 e), In with 4 O has 9% (and gains 0.19 e)", "closest_of_those_metals": "In–In at 3.03 Å, against 3.22 in the perfect film"}, "from_the_chosen_site_Å": 2.16, "film's_change": {"furthest_move": "O by 0.73 Å", "move_over_0.5_Å": "4 O and 1 In", "bonds_broken": "2 In–O and 2 Zn–O", "bonds_made": "1 In–O, 1 Ga–O and 2 Zn–O"}, "atoms_within_3.5_Å_xyz": "F 0.00 0.00 0.00; In -1.66 1.04 -0.92; Zn 0.41 -2.00 -0.78; Zn 1.73 1.11 -0.80; O 1.64 -0.61 -1.75; O 0.22 0.30 2.46; Ga 1.67 -0.70 1.84; O -2.56 -0.33 0.58; Zn -1.48 -0.71 2.12; O 1.30 -2.26 0.97; Zn -0.06 2.12 1.86; O 0.13 2.14 -1.91; O 1.41 2.53 0.59; O -1.30 -2.67 -0.08; O -1.41 2.58 0.47; O 2.91 0.16 0.84; In -0.17 -0.39 -3.14", "its_own_atoms'_wavenumbers_cm⁻¹": [346, 315, 233], "trapped_electrons'_Kohn–Sham_level_from_the_conduction_edge_eV": {"r²SCAN": -0.3, "HSE06": -0.86, "DD-PBE0": -1.69, "HISS": -1.33, "HSE06, relaxed": -0.97}, "formation_energy_eV": {"r²SCAN": 0.64, "HSE06": 0.48, "DD-PBE0": 0.1, "HISS": 0.26, "HSE06, relaxed": 0.46}, "of_which_the_images'_correction_in_r²SCAN_eV": 0.12, "to_add_for_a_free_energy_eV": {"against": "1 bar of F₂ and 0.2 bar of O₂", "100 °C": -0.06}}], "between_the_charges'_forms_in_r²SCAN_Å": {"+1 and −1": 2.0}, "levels_from_the_conduction_edge_eV": {"(+1/−1)": {"r²SCAN": 1.0, "HSE06": 0.8, "DD-PBE0": 0.41, "HISS": 0.52, "HSE06, relaxed": 0.77}}, "stablest_of_these_charges_at_the_conduction_edge,_before_any_hop": {"r²SCAN": "+1", "HSE06": "+1", "DD-PBE0": "+1", "HISS": "+1", "HSE06, relaxed": "+1"}, "those_methods_agree_on_it": true, "formation_energy_of_this_site's_bare_vacancy,_before_any_settling_elsewhere,_by_charge_eV": {"+2": {"r²SCAN": 3.22, "HSE06": 3.48, "DD-PBE0": 4.33, "HISS": 4.56}, "0": {"r²SCAN": 3.24, "HSE06": 3.06, "DD-PBE0": 3.11, "HISS": 3.46, "HSE06, relaxed": 3.05}}, "energy_of_filling_it_from_½F₂,_with_electrons_at_the_conduction_edge_eV": {"from charge 0 to +1": {"r²SCAN": -4.6, "HSE06": -4.18, "DD-PBE0": -3.84, "HISS": -4.23, "HSE06, relaxed": -4.14}, "from charge +2 to +1": {"r²SCAN": -4.59, "HSE06": -4.6, "DD-PBE0": -5.06, "HISS": -5.33}}, "if_it_parts_into_that_vacancy_and_a_distant_ion": {"added_ions_compared_in_this_cell": 2, "formation_energy_of_the_lowest_at_−1_eV": {"r²SCAN": -2.87, "HSE06": -2.84, "DD-PBE0": -3.28, "HISS": -3.44, "HSE06, relaxed": -2.87}, "its_sum_with_the_neutral_vacancy's_eV": {"r²SCAN": 0.36, "HSE06": 0.21, "DD-PBE0": -0.17, "HISS": 0.02, "HSE06, relaxed": 0.18}, "that_sum_over_the_searched_form_at_−1_eV": {"r²SCAN": -0.28, "HSE06": -0.27, "DD-PBE0": -0.27, "HISS": -0.24, "HSE06, relaxed": -0.27}, "level_(+1/−1)_with_that_sum,_from_the_conduction_edge_eV": {"r²SCAN": 0.86, "HSE06": 0.67, "DD-PBE0": 0.28, "HISS": 0.4, "HSE06, relaxed": 0.63}}, "notes": ["At charge +1, this is the form into which it settled while its hops were searched, 0.13 eV under the first search's lowest in r²SCAN. ", "At charge −1, in r²SCAN, the highest filled level lies within 0.55 eV of the conduction edge, so in a larger cell the band may take its electrons.", "At charge −1 the ion lies 2.2 Å from its site, so that form may be better seen as an added ion near a neutral vacancy.", "At charge +1, the film doesn't go back once the defect is undone, but in r²SCAN stays 0.18 eV over where it began.", "In r²SCAN, HSE06, DD-PBE0, HISS and relaxed HSE06 it's a shallow donor here, unless the ion can leave its site behind, and this form at −1 is at most metastable."], "note_on_the_runs": "A run of rough relaxations has up to four, with the time of all and the steps of the longest.", "run_times": ["rough r²SCAN relaxations of a search, in our DFT code, 35 runs (168 atoms): 77 to 1,789 s each on 4 vCPUs (AMD EPYC, Intel Xeon).", "relaxations with a learned potential, and not DFT (168 atoms): 5 s on one shared H100.", "r²SCAN relaxation and single point, in our DFT code, 5 runs (168 atoms): 199 to 417 s each on 8 vCPUs (AMD EPYC, Intel Xeon).", "single points in HSE06, DD-PBE0, HISS, with the search for lower states, in our DFT code, 3 runs (168 atoms): 46 to 52 s each on one H100.", "HSE06 relaxation and single point, in our DFT code, 3 runs (168 atoms): 21 to 44 s each on one H100.", "r²SCAN force constants by finite differences, in our DFT code, 4 runs (168 atoms): 212 to 751 s each on 8 vCPUs (AMD EPYC, Intel Xeon).", "the molecule F₂ in each method, with its modes, in our DFT code (2 atoms): 213 s on 8 vCPUs (Intel Xeon).", "the molecule O₂ in each method, in our DFT code (2 atoms): 256 s on 8 vCPUs (AMD EPYC).", "rough r²SCAN relaxations of a search, in our DFT code (168 atoms): 52 s on 8 vCPUs (AMD EPYC).", "single points in HSE06, DD-PBE0, HISS, with the search for lower states, in our DFT code (168 atoms): 43 s on one H200.", "HSE06 relaxation and single point, in our DFT code (168 atoms): 27 s on one H200.", "single points in r²SCAN, HSE06, DD-PBE0, HISS, with the search for lower states, in our DFT code (168 atoms): 142 s on one H200.", "single points in HSE06, with the search for lower states, in our DFT code (168 atoms): 34 s on one H200."]}